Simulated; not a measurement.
{"formula": "Rb3VO3S", "space_group": "R3c", "property": "band gap", "method": {"name": "HSE06, without phonons or spin–orbit coupling, but for the values that name the coupling", "program": "dft"}, "values": {"band_gap_eV": 4.53, "gap_type": "direct", "valence_top_at": "Γ", "conduction_bottom_at": "Γ", "least_direct_gap_eV": 4.53, "band_gap_with_spin_orbit_eV": 4.51}, "structure": {"cell": {"a": 9.67, "c": 14.05}, "sites": [["Rb", "18b", 0.0011, 0.3037, 0], ["V", "6a", 0, 0, 0.2159], ["O", "18b", 0.1708, 0.0108, 0.1777], ["S", "6a", 0, 0, 0.3763]], "relaxed_in": "r²SCAN+rVV10", "starting_structure": "a calculated one, made by putting other elements into a structure from the Materials Project or the Crystallography Open Database and relaxing it with the learned potential PET-OMat"}, "ground_state": {"method": "r²SCAN+rVV10", "program": "dft", "energy_above_hull_meV_per_atom": 22, "band_gap_eV": 3.57, "magnetic_order": "none"}, "notes_on_the_results": {"notes": ["The gap with spin–orbit coupling is HSE06's, less the 0.02 eV that the coupling takes from the gap in r²SCAN on this structure.", "The remaining notes are on the crystal's structure and ground state.", "The crystal lies 22 meV per atom above another structure of this formula, one built by analogy with a form of K₃VO₃S, in space group P2_1/m."], "on_the_method": {"known_error": "In our tests on 35 oxides of early transition metals to which it gave over 4 eV, HSE06's gap was always wider than the measured one, mostly an edge of absorption, by 1.0 eV on average."}}, "run_times": {"this_property": ["HSE06 single point with band energies (16 atoms, 3×3×3 k-mesh, bands at 3 k-points): 49 s on 16 vCPUs (Intel Xeon).", "r²SCAN single point, 2 runs (16 atoms): 12 s (32 k-points) and 29 s (108 k-points) on 4 vCPUs (Intel Xeon).", "r²SCAN single point with band energies (16 atoms, 32 k-points, bands at 42 k-points): 5 s on 16 vCPUs (AMD EPYC).", "r²SCAN single point with band energies (16 atoms, 32 k-points, bands at 3 k-points): 13 s on 4 vCPUs (Intel Xeon).", "r²SCAN+SOC single point with band energies (16 atoms, 32 k-points, with a search for the band edges over many further k-points): 86 s on 16 vCPUs (Intel Xeon).", "Together these used 41 vCPU-minutes.", "Of these, the runs added for a study of the band edges with spin–orbit coupling (methods run: r²SCAN, r²SCAN+SOC) used 28 vCPU-minutes.", "A calculation may also rest on runs that weren't added for it."]}}